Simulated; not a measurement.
{"material": "Ni₂B on Ga₂AsP(110)", "family": "metallic compounds on III–V and II–VI semiconductors", "design": {"semiconductor": "Ga2AsP", "face": "(110)", "contact": "Ni2B"}, "name": "Ni₂B on Ga₂AsP(110)", "semiconductor": "Ga2AsP", "semiconductor_face": "(110)", "contact": "Ni2B", "contact_structure": "relaxed from COD 1511265", "contact_space_group": "I4/mcm", "spin": "none, so any magnetic order is left out", "terminating_element": null, "segregated_element": null, "method": "Periodic cells of alternating semiconductor and contact, each with two interfaces and its own orientation of the contact, which takes the strain. The learned potential PET-MAD chose each cell's endings and arrangement. Our DFT code then relaxed all but the semiconductor's middle in r²SCAN (PAW, 480 eV). A barrier joins r²SCAN's Fermi level to the bulk's HSE06 band edges through the electrostatic potential in that middle, with spin–orbit coupling in the valence edge. It and the interface energy are means of the cell's two interfaces. The interface energy is against the bulk semiconductor and the strained contact, whose strain energy is the learned potential's, at the chemical potentials given, which are in the middle of any range that is left free, and against the pure element for any added atoms. That with no reservoir has each cell at the potentials that favour it least, of those that the two crystals allow with the difference between the two mixed elements held as given. A relaxation has settled once its forces are under 0.12 eV/Å and the next step promises under 0.03 eV, or once they are under 0.35 eV/Å and two steps have gained under 0.03 eV.", "check_against_measurements": {"summary": "This method failed its comparison with measurements on such contacts. Against 47 published barriers of cleanly laid contacts on III–V crystals, nearly all pure metals and two on an antimony-covered face, it was 0.30 eV off (root mean square), and 0.19 eV too low on average. The difference between two contacts on one crystal was 0.22 eV off, which is worse than the 0.17 eV of predicting none, though the difference between two semiconductors under one metal did beat that. These compounds, the ordered alloys and interface energies are unchecked. So these values are this method's, and aren't known to be a real contact's.", "properties": {}}, "notes": ["arsenic's chemical potential is against its layers as r²SCAN relaxed them, which lie much further apart than in grey arsenic", "every interface is clean and at 0 K; the search lets the outer 3 to 4 Å of each crystal mix, which for a reactive metal can take up most or all of the contact, as that may be only 11 Å thick", "the search is short and can miss the lowest arrangement, and the barriers have no image lowering or band bending", "the k-mesh is shifted to leave out the zone's centre, so states at a band's very edge aren't sampled; a negative barrier means that the Fermi level lies in the band, and its size is rough", "VASP supplied the band edges' small steps from the k-mesh to the true extrema, and the spin–orbit shift", "the two mixed elements' chemical potentials differ as the energies of formation of GaAs and GaP do, or as nearly as the contact allows", "Ga₂AsP is an ordered crystal, which stands for the alloy with equal parts"], "electron_barrier_eV": 1.02, "hole_barrier_eV": 0.78, "hse06_band_gap_eV": 1.81, "interface_energy_J_per_m2": 1.23, "interface_energy_with_no_reservoir_J_per_m2": 1.38, "values_are": "means over the cells", "cells_without_a_result": 0, "barrier_standard_error_eV": 0.08, "barrier_standard_error_is": "from the 0.14 eV by which such a contact's cells usually scatter", "chemical_potentials_against_the_elements_eV": {"Ga": -0.44, "As": -0.44, "P": -0.59, "Ni": -0.22, "B": -0.43}, "cells": [{"contact_face": "(100)", "contact_strains_percent": [5.1, 0.1], "area_angstrom2": 87.4, "formula": "As28B40Ga61Ni96P33", "electron_barrier_eV": 0.97, "hole_barrier_eV": 0.84, "interface_energy_J_per_m2": 1.16, "rough_electron_barriers_at_the_semiconductors_upper_and_lower_faces_from_the_field_in_its_middle_eV": [0.9, 1.03], "k_mesh": [4, 2, 1], "largest_force_eV_per_angstrom": 0.107, "relaxation_settled": true, "thickest_mixed_layer_angstrom": 0.8, "contact_atoms": 136, "contact_atoms_over_3.6_angstrom_from_the_semiconductors": 80, "structure_from_the_learned_potential": {"lattice_angstrom": [[3.93, 5.561, 0.0], [-11.791, 5.561, 0.0], [0.025, 2.615, 43.594]], "species": ["Ni", "Ni", "Ni", "Ni", "Ni", "Ni", "Ni", "Ni", "Ni", "Ni", "Ni", "Ni", "Ni", "Ni", "Ni", "Ni", "B", "B", "B", "B", "B", "B", "B", "B", "Ni", "Ni", "Ni", "Ni", "Ni", "Ni", "Ni", "Ni", "Ni", "Ni", "Ni", "Ni", "Ni", "Ni", "Ni", "Ni", "P", "P", "Ni", "Ga", "P", "Ga", "Ga", "P", "Ga", "P", "Ga", "Ga", "As", "Ga", "Ga", "As", "As", "As", "P", "P", "P", "P", "Ga", "Ga", "Ga", "Ga", "Ga", "Ga", "Ga", "Ga", "As", "As", "As", "As", "Ga", "P", "Ga", "P", "Ga", "P", "Ga", "P", "As", "Ga", "As", "Ga", "As", "Ga", "As", "Ga", "Ga", "P", "Ga", "P", "Ga", "P", "Ga", "P", "As", "Ga", "As", "Ga", "As", "Ga", "As", "Ga", "Ga", "P", "Ga", "P", "Ga", "P", "Ga", "P", "As", "Ga", "As", "Ga", "As", "Ga", "As", "Ga", "Ga", "P", "Ga", "P", "Ga", "P", "Ga", "P", "As", "As", "As", "As", "Ga", "Ga", "Ga", "Ga", "Ga", "Ga", "Ga", "Ga", "P", "P", "P", "P", "As", "As", "As", "Ga", "Ga", "As", "Ga", "Ga", "Ga", "Ga", "Ga", "P", "Ga", "P", "P", "P", "Ni", "Ni", "Ni", "Ni", "Ni", "Ni", "Ni", "Ni", "Ni", "Ga", "Ni", "Ni", "Ni", "Ni", "Ni", "Ni", "B", "B", "B", "B", "B", "B", "B", "B", "Ni", "Ni", "Ni", "Ni", "Ni", "Ni", "Ni", "Ni", "Ni", "Ni", "Ni", "Ni", "Ni", "Ni", "Ni", "Ni", "B", "B", "B", "B", "B", "B", "B", "B", "Ni", "Ni", "Ni", "Ni", "Ni", "Ni", "Ni", "Ni", "Ni", "Ni", "Ni", "Ni", "Ni", "Ni", "Ni", "Ni", "B", "B", "B", "B", "B", "B", "B", "B", "Ni", "Ni", "Ni", "Ni", "Ni", "Ni", "Ni", "Ni", "Ni", "Ni", "Ni", "Ni", "Ni", "Ni", "Ni", "Ni", "B", "B", "B", "B", "B", "B", "B", "B"], "cartesian_positions_angstrom": [[-8.407, 10.207, -18.705], [-9.6, 7.61, -18.687], [-3.728, 4.828, -18.679], [-2.547, 7.41, -18.664], [-1.522, 3.271, -18.658], [1.19, 6.247, -18.652], [-4.742, 8.971, -18.63], [-7.424, 6.014, -18.634], [0.942, 3.976, -17.857], [-9.858, 5.348, -17.834], [-6.222, 4.103, -17.818], [-0.282, 1.357, -17.826], [-1.241, 5.545, -17.825], [-7.162, 8.28, -17.812], [-3.99, 2.572, -17.8], [-5.02, 6.698, -17.791], [-8.986, 8.934, -17.106], [-3.155, 6.092, -17.089], [-2.12, 1.979, -17.087], [-3.704, 8.18, -17.05], [2.279, 5.441, -17.051], [-8.474, 6.749, -17.035], [-2.613, 4.108, -17.03], [-8.087, 4.701, -16.984], [-7.662, 10.365, -16.395], [-10.278, 7.484, -16.377], [-1.841, 7.56, -16.311], [-4.484, 4.627, -16.308], [-0.754, 3.477, -16.277], [0.5, 6.091, -16.224], [-5.501, 8.805, -16.146], [-6.723, 6.128, -16.153], [-7.025, 3.804, -15.451], [-2.996, 2.86, -15.431], [1.899, 4.182, -15.423], [-2.162, 5.358, -15.394], [-1.114, 1.082, -15.35], [-7.995, 8.088, -15.335], [-9.17, 5.571, -15.347], [-4.221, 6.888, -15.31], [0.373, 2.511, -14.624], [-6.066, 7.505, -14.253], [-0.635, 7.076, -14.215], [-7.658, 10.39, -14.146], [-2.633, 7.664, -14.111], [-3.971, 4.667, -14.04], [-0.231, 4.817, -14.04], [-9.477, 7.28, -13.93], [-7.344, 5.413, -13.801], [-2.477, 1.503, -13.741], [-5.859, 8.381, -11.952], [-2.008, 8.214, -11.798], [-7.807, 9.828, -11.791], [-9.711, 8.302, -11.728], [-2.002, 2.622, -11.692], [-0.007, 4.022, -11.744], [-3.97, 4.095, -11.716], [-7.803, 4.244, -11.721], [-5.876, 7.023, -9.927], [-1.975, 6.888, -9.846], [-9.773, 6.969, -9.782], [-1.999, 1.316, -9.755], [-3.972, 5.631, -9.83], [-0.024, 5.53, -9.822], [-7.825, 11.232, -9.8], [-7.811, 5.655, -9.768], [-5.872, 8.317, -7.903], [-1.959, 8.273, -7.879], [-1.985, 2.715, -7.832], [-9.81, 8.321, -7.83], [-3.943, 4.165, -7.879], [-7.837, 9.745, -7.874], [-7.829, 4.176, -7.85], [-0.016, 4.139, -7.84], [-7.844, 5.612, -5.884], [-5.887, 6.966, -5.925], [-3.939, 5.6, -5.901], [-1.971, 6.943, -5.905], [0.01, 0.049, -5.893], [-9.813, 6.951, -5.89], [-0.01, 5.6, -5.889], [-1.972, 1.375, -5.88], [-7.861, 4.171, -3.931], [-5.896, 8.293, -3.931], [-3.93, 4.171, -3.931], [-1.965, 8.293, -3.931], [-7.861, 9.732, -3.931], [-9.826, 8.293, -3.931], [0.0, 4.171, -3.931], [-1.965, 2.732, -3.931], [-7.861, 5.61, -1.965], [-5.896, 6.951, -1.965], [-3.93, 5.61, -1.965], [-1.965, 6.951, -1.965], [0.0, 0.049, -1.965], [-9.826, 6.951, -1.965], [0.0, 5.61, -1.965], [-1.965, 1.39, -1.965], [-7.861, 4.171, 0.0], [-5.896, 8.293, 0.0], [-3.93, 4.171, 0.0], [-1.965, 8.293, 0.0], [-7.861, 9.732, 0.0], [-9.826, 8.293, 0.0], [0.0, 4.171, 0.0], [-1.965, 2.732, 0.0], [-7.861, 5.61, 1.965], [-5.896, 6.951, 1.965], [-3.93, 5.61, 1.965], [-1.965, 6.951, 1.965], [0.0, 0.049, 1.965], [-9.826, 6.951, 1.965], [0.0, 5.61, 1.965], [-1.965, 1.39, 1.965], [-7.861, 4.171, 3.931], [-5.896, 8.293, 3.931], [-3.93, 4.171, 3.931], [-1.965, 8.293, 3.931], [-7.861, 9.732, 3.931], [-9.826, 8.293, 3.931], [0.0, 4.171, 3.931], [-1.965, 2.732, 3.931], [-7.868, 5.608, 5.875], [-5.901, 6.944, 5.902], [-3.927, 5.616, 5.876], [-1.961, 6.955, 5.908], [-0.007, 0.037, 5.894], [-9.836, 6.945, 5.913], [-0.005, 5.594, 5.905], [-1.972, 1.38, 5.897], [-7.87, 4.151, 7.823], [-3.913, 4.18, 7.838], [-7.878, 9.71, 7.861], [-0.012, 4.156, 7.888], [-1.944, 8.311, 7.867], [-5.913, 8.291, 7.867], [-1.967, 2.714, 7.862], [-9.85, 8.281, 7.893], [-7.909, 5.646, 9.717], [-3.914, 5.682, 9.735], [-7.875, 11.134, 9.817], [0.011, 5.563, 9.87], [-1.968, 1.347, 9.823], [-5.93, 6.921, 9.84], [-1.914, 6.959, 9.85], [-9.868, 6.944, 9.894], [-7.91, 4.029, 11.513], [-3.877, 4.228, 11.65], [-7.904, 9.635, 11.755], [-1.969, 2.684, 11.77], [-1.913, 8.345, 11.792], [-0.013, 4.144, 11.866], [-5.944, 8.185, 11.871], [-9.897, 8.203, 11.952], [-3.257, 5.264, 13.694], [-8.152, 4.709, 13.731], [-7.744, 10.772, 13.852], [-2.244, 1.614, 13.893], [0.175, 5.215, 14.073], [-2.001, 7.765, 14.087], [-10.156, 7.107, 14.117], [-5.752, 7.87, 14.311], [-0.502, 1.661, 15.217], [-3.801, 7.284, 15.226], [-2.555, 3.397, 15.268], [-7.58, 8.585, 15.273], [-1.76, 5.82, 15.329], [-6.57, 4.236, 15.348], [-8.582, 6.176, 15.355], [2.313, 4.795, 15.384], [-5.021, 9.318, 15.951], [-4.258, 4.962, 15.999], [-6.242, 6.625, 16.054], [-9.889, 8.066, 16.072], [1.026, 6.694, 16.08], [-0.204, 4.003, 16.089], [-1.231, 8.058, 16.111], [-7.151, 10.846, 16.177], [-7.578, 5.184, 16.899], [-8.034, 7.405, 16.909], [-1.569, 2.556, 16.912], [2.832, 6.03, 16.917], [-3.19, 8.643, 16.923], [-1.989, 4.501, 16.933], [-8.499, 9.44, 16.936], [-2.597, 6.764, 17.026], [-0.726, 6.07, 17.674], [0.249, 1.894, 17.68], [-4.521, 7.217, 17.672], [-3.464, 3.11, 17.691], [-6.629, 8.84, 17.705], [-9.383, 5.867, 17.715], [1.444, 4.51, 17.723], [-5.721, 4.646, 17.737], [-3.193, 5.368, 18.471], [-4.223, 9.508, 18.485], [-6.95, 6.566, 18.496], [-9.108, 8.148, 18.51], [1.716, 6.776, 18.512], [-7.906, 10.747, 18.539], [-1.995, 7.956, 18.551], [-0.985, 3.796, 18.548], [-6.06, 10.139, 19.298], [0.849, 3.184, 19.302], [-0.142, 7.357, 19.297], [-5.08, 5.942, 19.299], [-5.581, 8.013, 19.325], [-10.467, 6.662, 19.336], [0.348, 5.309, 19.335], [-4.566, 3.886, 19.342], [-7.422, 8.643, 20.135], [-0.526, 1.708, 20.126], [-1.523, 5.873, 20.123], [-6.458, 4.464, 20.132], [2.202, 4.672, 20.14], [-2.706, 3.29, 20.123], [-3.716, 7.432, 20.111], [-8.611, 6.046, 20.136], [-7.13, 10.923, 20.923], [-0.247, 3.984, 20.922], [-1.234, 8.147, 20.923], [-6.164, 6.738, 20.918], [-4.975, 9.327, 20.907], [-9.864, 7.953, 20.918], [0.944, 6.577, 20.916], [-3.985, 5.169, 20.918], [-8.016, 7.338, 21.714], [2.804, 5.968, 21.706], [-2.115, 4.585, 21.709], [-3.112, 8.724, 21.707], [-7.535, 5.247, 21.754], [-8.497, 9.439, 21.753], [-1.62, 2.506, 21.745], [-2.611, 6.663, 21.744], [-9.385, 5.858, 22.552], [1.439, 4.477, 22.535], [-3.483, 3.1, 22.542], [-4.48, 7.244, 22.531], [0.241, 1.893, 22.528], [-0.74, 6.065, 22.536], [-5.669, 4.666, 22.54], [-6.644, 8.822, 22.55], [-9.092, 8.136, 23.331], [1.707, 6.758, 23.31], [-3.201, 5.369, 23.337], [-4.208, 9.512, 23.334], [-6.946, 6.548, 23.343], [-7.887, 10.738, 23.326], [-1.021, 3.793, 23.33], [-2.005, 7.956, 23.329], [-6.056, 10.107, 24.14], [0.84, 3.188, 24.118], [-0.146, 7.369, 24.122], [-5.076, 5.949, 24.139], [-5.564, 8.003, 24.172], [-10.472, 6.666, 24.162], [0.353, 5.266, 24.159], [-4.578, 3.907, 24.17]]}, "structure_relaxed_in_r2scan": {"lattice_angstrom": [[3.93, 5.561, 0.0], [-11.791, 5.561, 0.0], [0.021, 2.615, 43.581]], "species": ["Ni", "Ni", "Ni", "Ni", "Ni", "Ni", "Ni", "Ni", "Ni", "Ni", "Ni", "Ni", "Ni", "Ni", "Ni", "Ni", "B", "B", "B", "B", "B", "B", "B", "B", "Ni", "Ni", "Ni", "Ni", "Ni", "Ni", "Ni", "Ni", "Ni", "Ni", "Ni", "Ni", "Ni", "Ni", "Ni", "Ni", "P", "P", "Ni", "Ga", "P", "Ga", "Ga", "P", "Ga", "P", "Ga", "Ga", "As", "Ga", "Ga", "As", "As", "As", "P", "P", "P", "P", "Ga", "Ga", "Ga", "Ga", "Ga", "Ga", "Ga", "Ga", "As", "As", "As", "As", "Ga", "P", "Ga", "P", "Ga", "P", "Ga", "P", "As", "Ga", "As", "Ga", "As", "Ga", "As", "Ga", "Ga", "P", "Ga", "P", "Ga", "P", "Ga", "P", "As", "Ga", "As", "Ga", "As", "Ga", "As", "Ga", "Ga", "P", "Ga", "P", "Ga", "P", "Ga", "P", "As", "Ga", "As", "Ga", "As", "Ga", "As", "Ga", "Ga", "P", "Ga", "P", "Ga", "P", "Ga", "P", "As", "As", "As", "As", "Ga", "Ga", "Ga", "Ga", "Ga", "Ga", "Ga", "Ga", "P", "P", "P", "P", "As", "As", "As", "Ga", "Ga", "As", "Ga", "Ga", "Ga", "Ga", "Ga", "P", "Ga", "P", "P", "P", "Ni", "Ni", "Ni", "Ni", "Ni", "Ni", "Ni", "Ni", "Ni", "Ga", "Ni", "Ni", "Ni", "Ni", "Ni", "Ni", "B", "B", "B", "B", "B", "B", "B", "B", "Ni", "Ni", "Ni", "Ni", "Ni", "Ni", "Ni", "Ni", "Ni", "Ni", "Ni", "Ni", "Ni", "Ni", "Ni", "Ni", "B", "B", "B", "B", "B", "B", "B", "B", "Ni", "Ni", "Ni", "Ni", "Ni", "Ni", "Ni", "Ni", "Ni", "Ni", "Ni", "Ni", "Ni", "Ni", "Ni", "Ni", "B", "B", "B", "B", "B", "B", "B", "B", "Ni", "Ni", "Ni", "Ni", "Ni", "Ni", "Ni", "Ni", "Ni", "Ni", "Ni", "Ni", "Ni", "Ni", "Ni", "Ni", "B", "B", "B", "B", "B", "B", "B", "B"], "cartesian_positions_angstrom": [[-8.428, 10.215, -18.706], [-9.602, 7.602, -18.674], [-3.705, 4.839, -18.68], [-2.539, 7.419, -18.652], [-1.53, 3.275, -18.654], [1.185, 6.255, -18.644], [-4.741, 8.977, -18.631], [-7.426, 6.016, -18.633], [0.917, 3.972, -17.858], [-9.87, 5.33, -17.829], [-6.215, 4.117, -17.819], [-0.281, 1.367, -17.819], [-1.239, 5.542, -17.826], [-7.164, 8.292, -17.81], [-4.002, 2.583, -17.815], [-5.022, 6.701, -17.788], [-8.993, 8.944, -17.123], [-3.158, 6.113, -17.086], [-2.126, 2.0, -17.077], [-3.713, 8.18, -17.064], [2.281, 5.452, -17.069], [-8.465, 6.745, -17.044], [-2.619, 4.084, -17.044], [-8.088, 4.708, -17.022], [-7.681, 10.362, -16.403], [-10.259, 7.483, -16.374], [-1.841, 7.569, -16.308], [-4.472, 4.65, -16.317], [-0.76, 3.465, -16.255], [0.493, 6.12, -16.244], [-5.515, 8.792, -16.125], [-6.719, 6.145, -16.144], [-7.064, 3.82, -15.476], [-3.028, 2.878, -15.4], [1.878, 4.193, -15.456], [-2.148, 5.355, -15.433], [-1.137, 1.091, -15.346], [-8.022, 8.107, -15.322], [-9.128, 5.573, -15.361], [-4.195, 6.897, -15.292], [0.392, 2.496, -14.631], [-6.077, 7.472, -14.245], [-0.65, 7.02, -14.197], [-7.616, 10.457, -14.159], [-2.601, 7.758, -14.138], [-3.938, 4.72, -14.045], [-0.242, 4.772, -14.06], [-9.487, 7.205, -13.917], [-7.329, 5.38, -13.782], [-2.494, 1.514, -13.723], [-5.877, 8.362, -11.938], [-1.97, 8.222, -11.796], [-7.816, 9.824, -11.81], [-9.708, 8.279, -11.733], [-2.019, 2.63, -11.684], [-0.008, 4.005, -11.746], [-3.962, 4.127, -11.712], [-7.805, 4.212, -11.702], [-5.882, 7.018, -9.9], [-1.964, 6.895, -9.833], [-9.775, 6.964, -9.772], [-1.996, 1.319, -9.748], [-3.968, 5.642, -9.826], [-0.02, 5.533, -9.836], [-7.826, 11.224, -9.818], [-7.816, 5.648, -9.765], [-5.878, 8.313, -7.896], [-1.954, 8.27, -7.876], [-1.985, 2.711, -7.832], [-9.81, 8.314, -7.832], [-3.937, 4.171, -7.877], [-7.84, 9.75, -7.875], [-7.829, 4.172, -7.844], [-0.014, 4.139, -7.846], [-7.845, 5.611, -5.889], [-5.888, 6.965, -5.914], [-3.937, 5.602, -5.904], [-1.968, 6.945, -5.896], [0.008, 0.05, -5.898], [-9.813, 6.952, -5.886], [-0.01, 5.598, -5.897], [-1.973, 1.376, -5.875], [-7.861, 4.171, -3.931], [-5.896, 8.293, -3.931], [-3.93, 4.171, -3.931], [-1.965, 8.293, -3.931], [-7.861, 9.732, -3.931], [-9.826, 8.293, -3.931], [0.0, 4.171, -3.931], [-1.965, 2.732, -3.931], [-7.861, 5.61, -1.965], [-5.896, 6.951, -1.965], [-3.93, 5.61, -1.965], [-1.965, 6.951, -1.965], [0.0, 0.049, -1.965], [-9.826, 6.951, -1.965], [0.0, 5.61, -1.965], [-1.965, 1.39, -1.965], [-7.861, 4.171, 0.0], [-5.896, 8.293, 0.0], [-3.93, 4.171, 0.0], [-1.965, 8.293, 0.0], [-7.861, 9.732, 0.0], [-9.826, 8.293, 0.0], [0.0, 4.171, 0.0], [-1.965, 2.732, 0.0], [-7.861, 5.61, 1.965], [-5.896, 6.951, 1.965], [-3.93, 5.61, 1.965], [-1.965, 6.951, 1.965], [0.0, 0.049, 1.965], [-9.826, 6.951, 1.965], [0.0, 5.61, 1.965], [-1.965, 1.39, 1.965], [-7.861, 4.171, 3.931], [-5.896, 8.293, 3.931], [-3.93, 4.171, 3.931], [-1.965, 8.293, 3.931], [-7.861, 9.732, 3.931], [-9.826, 8.293, 3.931], [0.0, 4.171, 3.931], [-1.965, 2.732, 3.931], [-7.869, 5.607, 5.883], [-5.901, 6.948, 5.899], [-3.928, 5.616, 5.881], [-1.961, 6.957, 5.899], [-0.005, 0.04, 5.898], [-9.833, 6.951, 5.909], [-0.004, 5.597, 5.907], [-1.969, 1.383, 5.892], [-7.869, 4.155, 7.832], [-3.909, 4.182, 7.838], [-7.874, 9.717, 7.862], [-0.007, 4.16, 7.882], [-1.944, 8.308, 7.864], [-5.912, 8.286, 7.873], [-1.963, 2.713, 7.86], [-9.845, 8.278, 7.894], [-7.906, 5.642, 9.739], [-3.904, 5.676, 9.748], [-7.866, 11.142, 9.826], [0.011, 5.571, 9.867], [-1.962, 1.353, 9.814], [-5.921, 6.914, 9.832], [-1.913, 6.964, 9.828], [-9.859, 6.952, 9.886], [-7.894, 4.032, 11.541], [-3.874, 4.229, 11.662], [-7.888, 9.652, 11.765], [-1.96, 2.689, 11.764], [-1.9, 8.33, 11.787], [-0.01, 4.158, 11.858], [-5.932, 8.181, 11.863], [-9.891, 8.226, 11.944], [-3.259, 5.233, 13.727], [-8.183, 4.734, 13.754], [-7.701, 10.776, 13.877], [-2.264, 1.652, 13.9], [0.17, 5.243, 14.063], [-1.976, 7.654, 14.05], [-10.134, 7.12, 14.09], [-5.724, 7.883, 14.314], [-0.499, 1.674, 15.213], [-3.773, 7.284, 15.221], [-2.561, 3.401, 15.278], [-7.574, 8.584, 15.286], [-1.74, 5.809, 15.346], [-6.584, 4.27, 15.373], [-8.593, 6.194, 15.376], [2.306, 4.801, 15.374], [-5.008, 9.318, 15.954], [-4.245, 4.975, 16.04], [-6.22, 6.634, 16.046], [-9.88, 8.084, 16.06], [1.026, 6.699, 16.083], [-0.2, 3.999, 16.084], [-1.267, 8.072, 16.093], [-7.18, 10.843, 16.196], [-7.584, 5.243, 16.92], [-8.021, 7.372, 16.931], [-1.576, 2.553, 16.919], [2.824, 6.028, 16.924], [-3.19, 8.658, 16.932], [-1.986, 4.489, 16.948], [-8.504, 9.456, 16.958], [-2.592, 6.761, 17.022], [-0.724, 6.069, 17.686], [0.248, 1.897, 17.67], [-4.517, 7.23, 17.667], [-3.48, 3.107, 17.698], [-6.635, 8.844, 17.706], [-9.397, 5.867, 17.721], [1.432, 4.503, 17.71], [-5.727, 4.652, 17.739], [-3.196, 5.371, 18.466], [-4.227, 9.518, 18.48], [-6.952, 6.565, 18.504], [-9.111, 8.152, 18.501], [1.711, 6.775, 18.506], [-7.915, 10.745, 18.549], [-2.01, 7.961, 18.539], [-0.993, 3.789, 18.549], [-6.064, 10.153, 19.302], [0.842, 3.18, 19.31], [-0.15, 7.363, 19.293], [-5.077, 5.96, 19.31], [-5.575, 8.013, 19.321], [-10.471, 6.659, 19.337], [0.343, 5.291, 19.333], [-4.568, 3.89, 19.335], [-7.428, 8.646, 20.131], [-0.539, 1.697, 20.116], [-1.523, 5.866, 20.119], [-6.455, 4.472, 20.136], [2.196, 4.672, 20.135], [-2.711, 3.287, 20.125], [-3.706, 7.442, 20.109], [-8.609, 6.056, 20.138], [-7.132, 10.924, 20.928], [-0.252, 3.97, 20.929], [-1.236, 8.146, 20.914], [-6.161, 6.749, 20.923], [-4.98, 9.334, 20.9], [-9.868, 7.957, 20.916], [0.929, 6.574, 20.907], [-3.987, 5.174, 20.917], [-8.015, 7.345, 21.713], [2.799, 5.965, 21.705], [-2.119, 4.581, 21.706], [-3.111, 8.751, 21.707], [-7.532, 5.249, 21.748], [-8.498, 9.441, 21.748], [-1.627, 2.497, 21.739], [-2.609, 6.654, 21.733], [-9.389, 5.86, 22.544], [1.428, 4.477, 22.53], [-3.491, 3.101, 22.537], [-4.472, 7.254, 22.516], [0.238, 1.889, 22.511], [-0.744, 6.056, 22.531], [-5.662, 4.675, 22.539], [-6.637, 8.83, 22.544], [-9.093, 8.142, 23.323], [1.702, 6.754, 23.304], [-3.205, 5.372, 23.328], [-4.203, 9.518, 23.334], [-6.951, 6.551, 23.332], [-7.902, 10.737, 23.324], [-1.034, 3.785, 23.327], [-2.007, 7.96, 23.312], [-6.059, 10.117, 24.135], [0.836, 3.177, 24.113], [-0.15, 7.372, 24.109], [-5.081, 5.985, 24.131], [-5.558, 8.004, 24.16], [-10.48, 6.667, 24.147], [0.346, 5.259, 24.153], [-4.581, 3.903, 24.162]]}}, {"contact_face": "(101)", "contact_strains_percent": [5.0, -2.3], "area_angstrom2": 65.6, "formula": "As21B31Ga45Ni65P24", "electron_barrier_eV": 1.14, "hole_barrier_eV": 0.67, "interface_energy_J_per_m2": 1.29, "k_mesh": [4, 4, 1], "largest_force_eV_per_angstrom": 0.064, "relaxation_settled": true, "thickest_mixed_layer_angstrom": 0.8, "contact_atoms": 96, "contact_atoms_over_3.6_angstrom_from_the_semiconductors": 56, "structure_from_the_learned_potential": {"lattice_angstrom": [[3.93, 5.561, 0.0], [-7.861, 5.561, 0.0], [3.566, -1.661, 42.218]], "species": ["Ni", "Ni", "Ni", "Ni", "Ni", "Ni", "Ni", "Ni", "B", "B", "B", "B", "Ni", "Ni", "Ni", "Ni", "Ni", "Ni", "B", "B", "B", "B", "Ni", "Ni", "Ni", "Ni", "Ni", "Ni", "P", "P", "Ga", "Ni", "Ga", "Ga", "P", "Ga", "Ga", "As", "As", "As", "Ga", "P", "P", "P", "Ga", "Ga", "Ga", "Ga", "Ga", "Ga", "As", "As", "As", "Ga", "P", "Ga", "P", "Ga", "P", "As", "Ga", "As", "Ga", "As", "Ga", "Ga", "P", "Ga", "P", "Ga", "P", "As", "Ga", "As", "Ga", "As", "Ga", "Ga", "P", "Ga", "P", "Ga", "P", "As", "Ga", "As", "Ga", "As", "Ga", "Ga", "P", "Ga", "P", "Ga", "P", "As", "As", "As", "Ga", "Ga", "Ga", "Ga", "Ga", "P", "Ga", "P", "P", "Ga", "As", "As", "As", "Ga", "Ga", "P", "Ga", "Ga", "P", "P", "Ga", "Ni", "Ni", "Ni", "Ni", "Ni", "Ni", "B", "B", "Ni", "B", "Ni", "Ni", "Ni", "Ni", "Ni", "B", "B", "B", "B", "Ni", "Ni", "Ni", "Ni", "Ni", "Ni", "Ni", "Ni", "B", "B", "B", "B", "Ni", "Ni", "Ni", "Ni", "Ni", "Ni", "Ni", "Ni", "B", "B", "B", "B", "Ni", "Ni", "Ni", "Ni", "Ni", "Ni", "Ni", "Ni", "B", "B", "B", "B", "Ni", "Ni", "Ni", "Ni", "Ni", "Ni", "Ni", "Ni", "B", "B", "B", "B"], "cartesian_positions_angstrom": [[3.529, 5.829, -18.611], [-0.455, 4.424, -18.588], [-0.435, 8.588, -18.601], [-4.352, 7.237, -18.594], [-3.744, 5.164, -17.609], [0.226, 2.396, -17.585], [-3.767, 9.363, -17.579], [0.104, 6.546, -17.549], [2.224, 6.744, -17.306], [-1.695, 5.482, -17.222], [-1.641, 9.608, -17.233], [-5.514, 8.213, -17.148], [-2.261, 3.2, -17.078], [1.682, 4.646, -16.998], [-6.03, 6.159, -16.994], [-2.229, 7.485, -16.992], [3.555, 5.824, -16.014], [-0.51, 4.45, -15.908], [-4.769, 5.094, -15.912], [-0.818, 2.262, -15.924], [-4.723, 9.324, -15.792], [-0.864, 6.504, -15.666], [-0.392, 8.605, -15.662], [1.298, 2.734, -15.378], [-4.293, 7.31, -15.466], [1.221, 6.711, -15.423], [-2.667, 9.478, -15.399], [-2.744, 5.372, -15.343], [-2.234, 3.266, -14.756], [-2.204, 7.485, -14.446], [0.893, 4.84, -14.056], [-0.66, 1.914, -13.968], [-4.86, 5.285, -13.795], [-3.905, 10.765, -13.751], [-6.272, 7.213, -13.529], [-1.8, 2.776, -11.998], [-1.965, 8.138, -11.942], [-3.962, 4.086, -11.862], [0.096, 4.333, -11.76], [-3.906, 9.61, -11.664], [-5.935, 8.331, -11.517], [2.017, 7.059, -9.902], [-1.993, 6.896, -9.889], [-5.894, 6.889, -9.703], [-3.95, 5.521, -9.859], [0.062, 5.734, -9.807], [-3.951, 11.182, -9.796], [-1.986, 8.274, -7.908], [-1.927, 2.766, -7.881], [-5.896, 8.292, -7.797], [0.033, 4.212, -7.882], [-3.933, 4.131, -7.871], [-3.942, 9.727, -7.845], [-3.928, 5.592, -5.906], [-1.971, 6.948, -5.916], [-0.003, 0.045, -5.885], [-5.896, 6.933, -5.867], [0.007, 5.619, -5.896], [1.977, 6.965, -5.912], [-3.93, 4.171, -3.931], [-1.965, 8.293, -3.931], [-3.93, 9.732, -3.931], [-5.896, 8.293, -3.931], [0.0, 4.171, -3.931], [-1.965, 2.732, -3.931], [-3.93, 5.61, -1.965], [-1.965, 6.951, -1.965], [0.0, 0.049, -1.965], [-5.896, 6.951, -1.965], [0.0, 5.61, -1.965], [1.965, 6.951, -1.965], [-3.93, 4.171, 0.0], [-1.965, 8.293, 0.0], [-3.93, 9.732, 0.0], [-5.896, 8.293, 0.0], [0.0, 4.171, 0.0], [-1.965, 2.732, 0.0], [-3.93, 5.61, 1.965], [-1.965, 6.951, 1.965], [0.0, 0.049, 1.965], [-5.896, 6.951, 1.965], [0.0, 5.61, 1.965], [1.965, 6.951, 1.965], [-3.93, 4.171, 3.931], [-1.965, 8.293, 3.931], [-3.93, 9.732, 3.931], [-5.896, 8.293, 3.931], [0.0, 4.171, 3.931], [-1.965, 2.732, 3.931], [-3.93, 5.619, 5.905], [-1.96, 6.972, 5.931], [0.003, 0.029, 5.9], [-5.907, 6.948, 5.907], [-0.016, 5.606, 5.883], [1.958, 6.924, 5.856], [-3.94, 9.687, 7.858], [-0.034, 4.156, 7.834], [-3.906, 4.216, 7.9], [-1.995, 2.73, 7.772], [-5.924, 8.278, 7.892], [-1.928, 8.316, 7.929], [-3.978, 11.133, 9.796], [-0.036, 5.586, 9.802], [1.914, 6.896, 9.675], [-3.864, 5.698, 9.864], [-5.911, 6.874, 9.841], [-1.916, 7.062, 9.986], [-2.122, 2.785, 11.484], [0.013, 3.904, 11.603], [-4.086, 9.743, 11.801], [-3.826, 4.432, 11.923], [-1.918, 8.603, 11.951], [-5.864, 8.023, 11.933], [1.39, 7.125, 13.436], [0.054, 5.104, 13.616], [3.009, 5.351, 13.805], [-5.687, 6.877, 14.3], [-1.873, 8.101, 14.322], [-3.006, 4.783, 14.412], [-5.336, 4.71, 15.058], [-5.27, 8.96, 15.181], [-1.29, 1.935, 15.185], [-1.311, 6.162, 15.24], [0.247, 8.169, 15.219], [-3.619, 7.086, 15.434], [-3.197, 9.205, 15.462], [0.773, 2.274, 15.478], [-7.447, 5.729, 15.638], [0.736, 6.279, 15.687], [0.285, 4.241, 15.769], [-1.937, 4.01, 16.678], [2.183, 5.444, 16.753], [-1.777, 8.238, 16.753], [-5.665, 6.904, 16.778], [-2.355, 1.952, 16.95], [-6.217, 4.717, 16.966], [1.642, 3.352, 17.015], [-2.355, 6.11, 17.002], [-4.14, 5.02, 17.221], [-0.209, 2.205, 17.279], [-4.098, 9.154, 17.305], [-0.228, 6.358, 17.392], [-3.588, 2.959, 18.306], [-3.561, 7.101, 18.326], [-7.492, 5.726, 18.319], [0.369, 4.307, 18.362], [-1.489, 7.388, 18.638], [-1.519, 3.167, 18.539], [2.462, 4.572, 18.623], [-5.391, 5.947, 18.578], [-1.964, 5.19, 18.819], [1.961, 6.627, 18.853], [-5.876, 8.016, 18.883], [-1.956, 9.418, 18.847], [-0.16, 6.436, 19.93], [-0.158, 2.274, 19.902], [-4.063, 9.228, 19.93], [-4.069, 5.047, 19.916], [-0.622, 8.498, 20.164], [-0.614, 4.322, 20.172], [3.317, 5.722, 20.168], [-4.54, 7.095, 20.167], [-2.46, 7.357, 20.456], [-2.45, 3.187, 20.429], [1.486, 4.584, 20.461], [-6.378, 5.963, 20.432], [-1.893, 5.296, 21.486], [2.028, 6.699, 21.494], [-5.818, 8.08, 21.487], [-1.906, 9.47, 21.504], [-3.732, 8.342, 21.807], [-3.729, 4.161, 21.766], [0.198, 5.563, 21.786], [0.185, 1.376, 21.754], [-4.2, 6.218, 22.019], [-0.272, 7.617, 22.022], [-0.276, 3.432, 22.013], [-4.227, 10.374, 22.029], [-2.393, 7.423, 23.094], [-2.386, 3.258, 23.104], [1.525, 4.65, 23.109], [-6.329, 6.008, 23.04], [-2.88, 9.478, 23.37], [-2.864, 5.278, 23.299], [1.052, 6.69, 23.341], [1.039, 2.471, 23.29]]}, "structure_relaxed_in_r2scan": {"lattice_angstrom": [[3.93, 5.561, 0.0], [-7.861, 5.561, 0.0], [3.557, -1.687, 42.201]], "species": ["Ni", "Ni", "Ni", "Ni", "Ni", "Ni", "Ni", "Ni", "B", "B", "B", "B", "Ni", "Ni", "Ni", "Ni", "Ni", "Ni", "B", "B", "B", "B", "Ni", "Ni", "Ni", "Ni", "Ni", "Ni", "P", "P", "Ga", "Ni", "Ga", "Ga", "P", "Ga", "Ga", "As", "As", "As", "Ga", "P", "P", "P", "Ga", "Ga", "Ga", "Ga", "Ga", "Ga", "As", "As", "As", "Ga", "P", "Ga", "P", "Ga", "P", "As", "Ga", "As", "Ga", "As", "Ga", "Ga", "P", "Ga", "P", "Ga", "P", "As", "Ga", "As", "Ga", "As", "Ga", "Ga", "P", "Ga", "P", "Ga", "P", "As", "Ga", "As", "Ga", "As", "Ga", "Ga", "P", "Ga", "P", "Ga", "P", "As", "As", "As", "Ga", "Ga", "Ga", "Ga", "Ga", "P", "Ga", "P", "P", "Ga", "As", "As", "As", "Ga", "Ga", "P", "Ga", "Ga", "P", "P", "Ga", "Ni", "Ni", "Ni", "Ni", "Ni", "Ni", "B", "B", "Ni", "B", "Ni", "Ni", "Ni", "Ni", "Ni", "B", "B", "B", "B", "Ni", "Ni", "Ni", "Ni", "Ni", "Ni", "Ni", "Ni", "B", "B", "B", "B", "Ni", "Ni", "Ni", "Ni", "Ni", "Ni", "Ni", "Ni", "B", "B", "B", "B", "Ni", "Ni", "Ni", "Ni", "Ni", "Ni", "Ni", "Ni", "B", "B", "B", "B", "Ni", "Ni", "Ni", "Ni", "Ni", "Ni", "Ni", "Ni", "B", "B", "B", "B"], "cartesian_positions_angstrom": [[3.537, 5.844, -18.598], [-0.444, 4.42, -18.593], [-0.42, 8.602, -18.593], [-4.342, 7.236, -18.58], [-3.759, 5.177, -17.609], [0.224, 2.413, -17.57], [-3.781, 9.369, -17.577], [0.093, 6.556, -17.566], [2.207, 6.735, -17.309], [-1.699, 5.462, -17.24], [-1.66, 9.606, -17.248], [-5.538, 8.198, -17.166], [-2.275, 3.212, -17.063], [1.658, 4.63, -17.004], [-6.081, 6.14, -16.989], [-2.225, 7.499, -16.989], [3.515, 5.797, -15.997], [-0.525, 4.455, -15.885], [-4.784, 5.106, -15.927], [-0.827, 2.25, -15.933], [-4.751, 9.307, -15.811], [-0.887, 6.505, -15.7], [-0.404, 8.648, -15.624], [1.278, 2.743, -15.355], [-4.3, 7.303, -15.528], [1.178, 6.733, -15.448], [-2.683, 9.483, -15.396], [-2.764, 5.375, -15.346], [-2.212, 3.263, -14.756], [-2.202, 7.48, -14.456], [0.957, 4.847, -14.082], [-0.702, 1.838, -13.99], [-4.913, 5.293, -13.807], [-3.869, 10.739, -13.725], [-6.339, 7.217, -13.495], [-1.743, 2.77, -12.003], [-1.936, 8.132, -11.907], [-3.935, 4.102, -11.892], [0.122, 4.382, -11.781], [-3.896, 9.582, -11.642], [-5.951, 8.334, -11.496], [2.039, 7.065, -9.891], [-1.977, 6.888, -9.866], [-5.884, 6.885, -9.691], [-3.94, 5.52, -9.874], [0.085, 5.74, -9.805], [-3.941, 11.175, -9.792], [-1.982, 8.271, -7.902], [-1.917, 2.768, -7.881], [-5.889, 8.283, -7.788], [0.046, 4.215, -7.882], [-3.929, 4.135, -7.879], [-3.936, 9.725, -7.839], [-3.925, 5.59, -5.911], [-1.966, 6.948, -5.911], [-0.002, 0.046, -5.886], [-5.892, 6.933, -5.858], [0.014, 5.619, -5.899], [1.981, 6.971, -5.908], [-3.93, 4.171, -3.931], [-1.965, 8.293, -3.931], [-3.93, 9.732, -3.931], [-5.896, 8.293, -3.931], [0.0, 4.171, -3.931], [-1.965, 2.732, -3.931], [-3.93, 5.61, -1.965], [-1.965, 6.951, -1.965], [0.0, 0.049, -1.965], [-5.896, 6.951, -1.965], [0.0, 5.61, -1.965], [1.965, 6.951, -1.965], [-3.93, 4.171, 0.0], [-1.965, 8.293, 0.0], [-3.93, 9.732, 0.0], [-5.896, 8.293, 0.0], [0.0, 4.171, 0.0], [-1.965, 2.732, 0.0], [-3.93, 5.61, 1.965], [-1.965, 6.951, 1.965], [0.0, 0.049, 1.965], [-5.896, 6.951, 1.965], [0.0, 5.61, 1.965], [1.965, 6.951, 1.965], [-3.93, 4.171, 3.931], [-1.965, 8.293, 3.931], [-3.93, 9.732, 3.931], [-5.896, 8.293, 3.931], [0.0, 4.171, 3.931], [-1.965, 2.732, 3.931], [-3.929, 5.623, 5.902], [-1.96, 6.977, 5.927], [-0.002, 0.029, 5.902], [-5.909, 6.951, 5.906], [-0.018, 5.608, 5.883], [1.957, 6.928, 5.856], [-3.946, 9.694, 7.862], [-0.037, 4.163, 7.834], [-3.904, 4.223, 7.892], [-1.995, 2.727, 7.774], [-5.932, 8.279, 7.889], [-1.93, 8.321, 7.924], [-3.99, 11.128, 9.809], [-0.043, 5.591, 9.802], [1.913, 6.902, 9.684], [-3.865, 5.708, 9.846], [-5.922, 6.87, 9.825], [-1.922, 7.077, 9.971], [-2.142, 2.8, 11.483], [0.006, 3.9, 11.594], [-4.099, 9.744, 11.822], [-3.835, 4.46, 11.91], [-1.916, 8.607, 11.941], [-5.871, 8.004, 11.92], [1.37, 7.152, 13.444], [-0.023, 5.155, 13.583], [2.935, 5.335, 13.846], [-5.684, 6.88, 14.302], [-1.856, 8.129, 14.324], [-3.017, 4.817, 14.397], [-5.32, 4.714, 15.102], [-5.233, 8.934, 15.211], [-1.283, 1.926, 15.193], [-1.304, 6.175, 15.249], [0.26, 8.18, 15.218], [-3.602, 7.072, 15.418], [-3.167, 9.204, 15.502], [0.794, 2.289, 15.494], [-7.418, 5.742, 15.611], [0.766, 6.291, 15.689], [0.315, 4.265, 15.738], [-1.903, 4.028, 16.671], [2.211, 5.446, 16.749], [-1.762, 8.225, 16.755], [-5.649, 6.894, 16.784], [-2.332, 1.97, 16.967], [-6.211, 4.733, 17.008], [1.652, 3.357, 17.03], [-2.338, 6.117, 17.016], [-4.118, 5.015, 17.231], [-0.199, 2.209, 17.277], [-4.085, 9.153, 17.327], [-0.203, 6.366, 17.383], [-3.585, 2.957, 18.307], [-3.563, 7.1, 18.328], [-7.497, 5.737, 18.325], [0.367, 4.31, 18.349], [-1.485, 7.371, 18.631], [-1.51, 3.177, 18.543], [2.457, 4.567, 18.612], [-5.392, 5.935, 18.576], [-1.954, 5.204, 18.826], [1.966, 6.63, 18.846], [-5.879, 8.013, 18.878], [-1.961, 9.406, 18.86], [-0.15, 6.435, 19.931], [-0.153, 2.273, 19.902], [-4.063, 9.231, 19.924], [-4.061, 5.044, 19.907], [-0.61, 8.496, 20.169], [-0.613, 4.324, 20.17], [3.315, 5.725, 20.176], [-4.54, 7.099, 20.171], [-2.453, 7.35, 20.446], [-2.448, 3.177, 20.42], [1.491, 4.581, 20.45], [-6.371, 5.953, 20.429], [-1.897, 5.292, 21.486], [2.018, 6.695, 21.494], [-5.84, 8.074, 21.48], [-1.91, 9.466, 21.498], [-3.737, 8.322, 21.787], [-3.736, 4.143, 21.756], [0.194, 5.548, 21.78], [0.182, 1.359, 21.747], [-4.208, 6.202, 22.014], [-0.287, 7.603, 22.023], [-0.286, 3.42, 22.012], [-4.233, 10.364, 22.029], [-2.398, 7.405, 23.077], [-2.392, 3.243, 23.081], [1.526, 4.638, 23.09], [-6.333, 6.004, 23.035], [-2.882, 9.462, 23.36], [-2.86, 5.272, 23.308], [1.052, 6.684, 23.338], [1.047, 2.479, 23.301]]}}, {"contact_face": "(101)", "contact_strains_percent": [2.6, -4.7], "area_angstrom2": 109.3, "formula": "As35B62Ga70Ni128P35", "electron_barrier_eV": 0.97, "hole_barrier_eV": 0.84, "interface_energy_J_per_m2": 1.24, "rough_electron_barriers_at_the_semiconductors_upper_and_lower_faces_from_the_field_in_its_middle_eV": [0.9, 1.03], "k_mesh": [4, 2, 1], "largest_force_eV_per_angstrom": 0.047, "relaxation_settled": true, "thickest_mixed_layer_angstrom": 0.6, "contact_atoms": 190, "contact_atoms_over_3.6_angstrom_from_the_semiconductors": 125, "structure_from_the_learned_potential": {"lattice_angstrom": [[-7.861, 5.561, 0.0], [-3.93, -11.122, 0.0], [-1.228, -1.46, 42.151]], "species": ["Ni", "Ni", "Ni", "Ni", "Ni", "Ni", "Ni", "Ni", "Ni", "Ni", "Ni", "Ni", "Ni", "Ni", "B", "B", "B", "B", "B", "B", "B", "Ni", "Ni", "Ni", "Ni", "Ni", "Ni", "Ni", "B", "B", "B", "Ni", "B", "B", "B", "Ni", "Ni", "Ni", "Ni", "Ni", "Ni", "Ni", "Ni", "Ni", "Ni", "Ni", "Ni", "Ni", "P", "P", "P", "P", "Ga", "Ga", "Ga", "Ga", "P", "Ga", "Ga", "Ga", "As", "Ga", "Ga", "As", "Ga", "As", "As", "As", "P", "P", "Ga", "P", "P", "Ga", "P", "Ga", "Ga", "Ga", "Ga", "Ga", "Ga", "Ga", "Ga", "As", "As", "As", "As", "As", "Ga", "P", "Ga", "P", "Ga", "P", "Ga", "P", "Ga", "P", "As", "Ga", "As", "Ga", "As", "Ga", "As", "Ga", "As", "Ga", "Ga", "P", "Ga", "P", "Ga", "P", "Ga", "P", "Ga", "P", "As", "Ga", "As", "Ga", "As", "Ga", "As", "Ga", "As", "Ga", "Ga", "P", "Ga", "P", "Ga", "P", "Ga", "P", "Ga", "P", "As", "Ga", "As", "Ga", "As", "Ga", "As", "Ga", "As", "Ga", "Ga", "P", "Ga", "P", "Ga", "P", "Ga", "P", "Ga", "P", "As", "As", "As", "As", "As", "Ga", "Ga", "Ga", "Ga", "Ga", "Ga", "Ga", "P", "Ga", "Ga", "Ga", "P", "P", "P", "P", "As", "As", "Ga", "As", "Ni", "Ni", "Ga", "Ga", "As", "Ga", "As", "Ga", "Ni", "Ni", "Ni", "Ni", "Ni", "Ni", "Ni", "Ni", "Ni", "Ni", "Ni", "Ni", "Ni", "B", "B", "B", "Ni", "B", "B", "B", "B", "Ni", "Ni", "Ni", "Ni", "Ni", "Ni", "Ni", "B", "B", "B", "B", "B", "B", "B", "Ni", "Ni", "Ni", "Ni", "Ni", "Ni", "Ni", "Ni", "Ni", "Ni", "Ni", "Ni", "Ni", "Ni", "B", "B", "B", "B", "B", "B", "B", "Ni", "Ni", "Ni", "Ni", "Ni", "Ni", "Ni", "Ni", "Ni", "Ni", "Ni", "Ni", "Ni", "Ni", "B", "B", "B", "B", "B", "B", "B", "Ni", "Ni", "Ni", "Ni", "Ni", "Ni", "Ni", "Ni", "Ni", "Ni", "Ni", "Ni", "Ni", "Ni", "B", "B", "B", "B", "B", "B", "B", "Ni", "Ni", "Ni", "Ni", "Ni", "Ni", "Ni", "Ni", "Ni", "Ni", "Ni", "Ni", "Ni", "Ni", "B", "B", "B", "B", "B", "B", "B", "Ni", "Ni", "Ni", "Ni", "Ni", "Ni", "Ni", "Ni", "Ni", "Ni", "Ni", "Ni", "Ni", "Ni", "B", "B", "B", "B", "B", "B", "B"], "cartesian_positions_angstrom": [[-0.396, 0.256, -18.462], [-4.321, 1.037, -18.464], [-8.247, -6.097, -18.466], [-4.297, -6.916, -18.461], [-4.299, -2.939, -18.452], [-8.268, 1.809, -18.433], [-8.217, -2.119, -18.436], [-4.964, -4.924, -17.433], [-4.943, 3.049, -17.419], [-4.944, -0.941, -17.387], [-1.002, -1.723, -17.376], [-8.839, -4.1, -17.367], [-4.913, -8.876, -17.357], [-8.82, -0.161, -17.262], [-3.07, -5.794, -17.11], [-3.08, -1.829, -17.112], [-3.11, 2.151, -17.098], [-7.067, 2.915, -17.084], [-10.958, -4.197, -17.074], [-7.032, -4.977, -17.059], [-7.009, -1.001, -17.022], [-10.334, -2.175, -16.822], [-6.453, -6.925, -16.847], [-6.487, 0.994, -16.807], [-2.526, 0.213, -16.818], [-6.414, -2.955, -16.809], [-10.48, -6.138, -16.79], [-2.501, -3.782, -16.769], [-3.941, -4.844, -15.771], [-3.877, -0.875, -15.724], [-7.871, -7.975, -15.687], [-8.341, -5.981, -15.658], [-7.901, 3.9, -15.613], [-3.88, -8.806, -15.594], [-7.809, -4.036, -15.54], [-4.363, -6.854, -15.547], [-4.38, 1.153, -15.509], [-8.242, -2.056, -15.468], [-0.505, 0.381, -15.385], [-4.318, -2.892, -15.337], [-8.257, 1.936, -15.296], [-6.008, 3.075, -15.281], [-6.04, -8.792, -15.245], [-2.09, -1.746, -15.212], [-9.905, -4.16, -15.202], [-5.924, -4.901, -15.17], [-5.884, -0.888, -15.144], [-2.163, -5.687, -15.074], [-10.31, -2.219, -14.383], [-6.379, -2.914, -14.314], [-2.322, -3.648, -14.095], [-6.122, 1.297, -14.081], [-6.754, -6.823, -14.077], [-10.554, -6.094, -13.999], [-7.959, -0.205, -13.918], [-3.58, -0.284, -13.672], [-1.701, 1.061, -13.572], [-4.183, -5.465, -13.568], [-5.869, 2.499, -11.89], [-1.947, -2.789, -11.85], [-7.704, 4.11, -11.9], [-6.077, -2.682, -11.864], [-9.928, -2.548, -11.862], [-7.761, -7.21, -11.875], [-5.783, -8.615, -11.645], [-7.959, -1.178, -11.695], [-3.987, -1.444, -11.653], [-4.08, -6.836, -11.568], [-9.808, -4.162, -10.028], [-5.968, -4.114, -9.915], [-7.848, -5.565, -9.984], [-1.967, -4.09, -9.819], [-5.857, 1.356, -9.797], [-7.756, 5.511, -9.885], [-1.883, 1.245, -9.697], [-3.915, 0.016, -9.727], [-7.879, 0.14, -9.701], [-3.97, -5.37, -9.689], [-9.826, -2.854, -7.952], [-5.94, -2.827, -7.876], [-5.859, 2.729, -7.856], [-5.88, -8.394, -7.84], [-1.947, -2.785, -7.838], [-7.844, -6.941, -7.933], [-7.809, 4.16, -7.864], [-3.922, -6.943, -7.84], [-7.889, -1.388, -7.835], [-3.949, -1.425, -7.803], [-7.864, -5.527, -5.923], [-5.89, 1.386, -5.894], [-7.866, 0.052, -5.876], [-9.822, -4.163, -5.94], [-3.923, -5.508, -5.877], [-1.962, 1.384, -5.885], [-3.934, 0.051, -5.874], [-5.904, -4.18, -5.912], [-3.916, -11.073, -5.901], [-1.96, -4.166, -5.897], [-7.861, -6.951, -3.931], [-5.896, 2.732, -3.931], [-7.861, -1.39, -3.931], [-9.826, -2.83, -3.931], [-3.93, -6.951, -3.931], [-5.896, -8.391, -3.931], [-3.93, -1.39, -3.931], [-5.896, -2.83, -3.931], [-7.861, 4.171, -3.931], [-1.965, -2.83, -3.931], [-7.861, -5.512, -1.965], [-5.896, 1.39, -1.965], [-7.861, 0.049, -1.965], [-9.826, -4.171, -1.965], [-3.93, -5.512, -1.965], [-1.965, 1.39, -1.965], [-3.93, 0.049, -1.965], [-5.896, -4.171, -1.965], [-3.93, -11.073, -1.965], [-1.965, -4.171, -1.965], [-7.861, -6.951, 0.0], [-5.896, 2.732, 0.0], [-7.861, -1.39, 0.0], [-9.826, -2.83, 0.0], [-3.93, -6.951, 0.0], [-5.896, -8.391, 0.0], [-3.93, -1.39, 0.0], [-5.896, -2.83, 0.0], [-7.861, 4.171, 0.0], [-1.965, -2.83, 0.0], [-7.861, -5.512, 1.965], [-5.896, 1.39, 1.965], [-7.861, 0.049, 1.965], [-9.826, -4.171, 1.965], [-3.93, -5.512, 1.965], [-1.965, 1.39, 1.965], [-3.93, 0.049, 1.965], [-5.896, -4.171, 1.965], [-3.93, -11.073, 1.965], [-1.965, -4.171, 1.965], [-7.861, -6.951, 3.931], [-5.896, 2.732, 3.931], [-7.861, -1.39, 3.931], [-9.826, -2.83, 3.931], [-3.93, -6.951, 3.931], [-5.896, -8.391, 3.931], [-3.93, -1.39, 3.931], [-5.896, -2.83, 3.931], [-7.861, 4.171, 3.931], [-1.965, -2.83, 3.931], [-7.868, -5.498, 5.878], [-5.904, 1.405, 5.913], [-7.85, 0.041, 5.888], [-9.842, -4.186, 5.892], [-3.906, -5.513, 5.882], [-1.985, 1.382, 5.881], [-3.952, 0.04, 5.889], [-5.878, -4.198, 5.898], [-3.955, -11.086, 5.91], [-1.954, -4.162, 5.927], [-7.81, -1.503, 7.79], [-3.899, -6.97, 7.831], [-3.969, -1.413, 7.866], [-7.875, -6.907, 7.857], [-7.898, 4.184, 7.936], [-5.919, -8.3, 7.75], [-5.908, 2.772, 7.869], [-9.826, -2.856, 7.854], [-1.981, -2.829, 7.92], [-5.858, -2.923, 7.898], [-7.711, 0.022, 9.618], [-4.087, 0.197, 9.671], [-2.102, 1.476, 9.662], [-3.928, -5.611, 9.822], [-0.128, 0.14, 9.843], [-7.86, -5.514, 9.848], [-9.864, -4.207, 9.807], [-1.864, -4.328, 9.855], [-5.988, 1.607, 9.928], [-5.825, -4.203, 9.932], [-3.438, -1.364, 11.618], [-7.981, -1.343, 11.714], [-6.249, -8.762, 11.804], [-4.424, -6.999, 11.865], [-6.214, 2.75, 11.888], [-2.279, -5.653, 11.927], [-9.336, -3.356, 11.932], [-8.698, 1.857, 11.932], [-8.537, -6.626, 12.005], [-5.086, -3.546, 12.183], [-0.673, -0.386, 12.256], [-5.012, 0.539, 12.416], [-6.58, -6.739, 13.27], [-2.71, 0.347, 13.296], [-2.869, -3.495, 13.371], [-10.5, -6.029, 13.372], [-6.933, -2.727, 13.402], [-2.864, -7.605, 13.412], [-6.968, 1.15, 13.521], [-4.238, 2.476, 13.566], [-4.419, -5.491, 13.618], [-8.332, -4.864, 13.643], [-8.316, 3.282, 13.67], [-4.382, -9.635, 13.724], [-4.487, -1.583, 13.73], [-6.312, -4.703, 13.784], [-10.194, -3.994, 13.847], [-2.371, -5.447, 13.88], [-8.447, -0.791, 13.907], [-6.373, -0.76, 13.901], [-6.248, 3.079, 13.897], [-2.382, -1.608, 13.967], [-6.19, -8.754, 13.966], [-5.03, -3.611, 15.015], [-5.013, 0.413, 15.031], [-4.953, -7.586, 15.017], [-8.942, -2.885, 15.029], [-8.961, 1.251, 15.075], [-8.892, -6.856, 15.062], [-1.077, -0.458, 15.093], [-7.144, -3.79, 15.232], [-3.182, -8.567, 15.247], [-7.077, -7.749, 15.247], [-3.228, -4.54, 15.276], [-7.096, 4.165, 15.277], [-3.232, -0.593, 15.295], [-7.17, 0.222, 15.343], [-6.62, -5.748, 15.526], [-2.695, -6.509, 15.572], [-10.548, -4.978, 15.584], [-2.707, 1.376, 15.589], [-6.644, -1.768, 15.61], [-2.736, -2.558, 15.65], [-6.625, 2.241, 15.663], [-4.544, -9.516, 16.657], [-8.502, -0.774, 16.668], [-8.466, -4.763, 16.661], [-4.567, -5.548, 16.659], [-4.588, -1.558, 16.674], [-4.529, 2.403, 16.69], [-8.503, 3.208, 16.703], [-7.97, 5.202, 16.969], [-7.946, -6.72, 16.944], [-4.025, -7.507, 16.934], [-7.988, 1.234, 16.964], [-4.053, 0.432, 16.948], [-7.981, -2.749, 16.947], [-4.07, -3.542, 16.948], [-6.123, 4.302, 17.201], [-6.115, -7.615, 17.162], [-10.061, -2.854, 17.17], [-6.138, 0.332, 17.201], [-2.219, -0.459, 17.22], [-6.144, -3.652, 17.173], [-2.223, -4.44, 17.204], [-10.649, -4.823, 18.309], [-6.717, -5.628, 18.302], [-2.795, -6.424, 18.302], [-6.727, 2.329, 18.323], [-2.785, 1.546, 18.316], [-6.733, -1.654, 18.304], [-2.806, -2.442, 18.315], [-0.962, 0.641, 18.557], [-8.82, -5.721, 18.552], [-4.892, -6.516, 18.549], [-8.833, 2.225, 18.566], [-4.892, 1.436, 18.562], [-8.832, -1.754, 18.557], [-4.905, -2.545, 18.553], [-8.303, 4.245, 18.842], [-8.297, -7.673, 18.833], [-4.365, -8.472, 18.814], [-8.309, 0.261, 18.826], [-4.377, -0.526, 18.827], [-8.303, -3.711, 18.817], [-4.376, -4.504, 18.817], [-6.232, 4.399, 19.934], [-6.224, -7.515, 19.928], [-10.161, -2.754, 19.932], [-6.239, 0.426, 19.933], [-2.308, -0.363, 19.934], [-6.235, -3.546, 19.927], [-2.308, -4.342, 19.933], [-1.786, -2.326, 20.195], [-5.714, 2.436, 20.193], [-5.705, -9.471, 20.194], [-9.643, -0.74, 20.191], [-5.715, -1.534, 20.184], [-9.639, -4.713, 20.188], [-5.709, -5.503, 20.189], [-7.817, 2.338, 20.449], [-3.879, 1.545, 20.442], [-3.874, -10.366, 20.442], [-7.812, -1.631, 20.442], [-3.884, -2.426, 20.442], [-7.806, -5.604, 20.436], [-3.875, -6.399, 20.436], [-8.397, 4.339, 21.557], [-8.402, -7.582, 21.548], [-4.452, -8.373, 21.561], [-8.406, 0.359, 21.571], [-4.474, -0.431, 21.552], [-8.402, -3.612, 21.557], [-4.466, -4.407, 21.553], [-2.639, -1.325, 21.808], [-6.574, 3.442, 21.818], [-6.562, -8.478, 21.806], [-2.64, -5.301, 21.817], [-6.579, -0.535, 21.816], [-10.494, -3.704, 21.831], [-6.569, -4.507, 21.809], [-2.118, -3.291, 22.075], [-6.063, 1.478, 22.074], [-2.105, 0.692, 22.072], [-9.974, -1.696, 22.075], [-6.051, -2.492, 22.07], [-9.979, -5.665, 22.071], [-6.037, -6.462, 22.068], [-7.919, 2.449, 23.182], [-3.984, 1.636, 23.163], [-3.965, -10.259, 23.186], [-7.914, -1.539, 23.195], [-3.98, -2.322, 23.162], [-7.912, -5.504, 23.176], [-3.966, -6.291, 23.188], [-3.458, -4.288, 23.458], [-7.414, 0.466, 23.47], [-3.457, -0.313, 23.439], [-3.42, -8.229, 23.487], [-7.371, -3.512, 23.419], [-7.393, 4.461, 23.459], [-7.383, -7.492, 23.392]]}, "structure_relaxed_in_r2scan": {"lattice_angstrom": [[-7.861, 5.561, 0.0], [-3.93, -11.122, 0.0], [-1.223, -1.451, 42.128]], "species": ["Ni", "Ni", "Ni", "Ni", "Ni", "Ni", "Ni", "Ni", "Ni", "Ni", "Ni", "Ni", "Ni", "Ni", "B", "B", "B", "B", "B", "B", "B", "Ni", "Ni", "Ni", "Ni", "Ni", "Ni", "Ni", "B", "B", "B", "Ni", "B", "B", "B", "Ni", "Ni", "Ni", "Ni", "Ni", "Ni", "Ni", "Ni", "Ni", "Ni", "Ni", "Ni", "Ni", "P", "P", "P", "P", "Ga", "Ga", "Ga", "Ga", "P", "Ga", "Ga", "Ga", "As", "Ga", "Ga", "As", "Ga", "As", "As", "As", "P", "P", "Ga", "P", "P", "Ga", "P", "Ga", "Ga", "Ga", "Ga", "Ga", "Ga", "Ga", "Ga", "As", "As", "As", "As", "As", "Ga", "P", "Ga", "P", "Ga", "P", "Ga", "P", "Ga", "P", "As", "Ga", "As", "Ga", "As", "Ga", "As", "Ga", "As", "Ga", "Ga", "P", "Ga", "P", "Ga", "P", "Ga", "P", "Ga", "P", "As", "Ga", "As", "Ga", "As", "Ga", "As", "Ga", "As", "Ga", "Ga", "P", "Ga", "P", "Ga", "P", "Ga", "P", "Ga", "P", "As", "Ga", "As", "Ga", "As", "Ga", "As", "Ga", "As", "Ga", "Ga", "P", "Ga", "P", "Ga", "P", "Ga", "P", "Ga", "P", "As", "As", "As", "As", "As", "Ga", "Ga", "Ga", "Ga", "Ga", "Ga", "Ga", "P", "Ga", "Ga", "Ga", "P", "P", "P", "P", "As", "As", "Ga", "As", "Ni", "Ni", "Ga", "Ga", "As", "Ga", "As", "Ga", "Ni", "Ni", "Ni", "Ni", "Ni", "Ni", "Ni", "Ni", "Ni", "Ni", "Ni", "Ni", "Ni", "B", "B", "B", "Ni", "B", "B", "B", "B", "Ni", "Ni", "Ni", "Ni", "Ni", "Ni", "Ni", "B", "B", "B", "B", "B", "B", "B", "Ni", "Ni", "Ni", "Ni", "Ni", "Ni", "Ni", "Ni", "Ni", "Ni", "Ni", "Ni", "Ni", "Ni", "B", "B", "B", "B", "B", "B", "B", "Ni", "Ni", "Ni", "Ni", "Ni", "Ni", "Ni", "Ni", "Ni", "Ni", "Ni", "Ni", "Ni", "Ni", "B", "B", "B", "B", "B", "B", "B", "Ni", "Ni", "Ni", "Ni", "Ni", "Ni", "Ni", "Ni", "Ni", "Ni", "Ni", "Ni", "Ni", "Ni", "B", "B", "B", "B", "B", "B", "B", "Ni", "Ni", "Ni", "Ni", "Ni", "Ni", "Ni", "Ni", "Ni", "Ni", "Ni", "Ni", "Ni", "Ni", "B", "B", "B", "B", "B", "B", "B", "Ni", "Ni", "Ni", "Ni", "Ni", "Ni", "Ni", "Ni", "Ni", "Ni", "Ni", "Ni", "Ni", "Ni", "B", "B", "B", "B", "B", "B", "B"], "cartesian_positions_angstrom": [[-0.4, 0.258, -18.457], [-4.325, 1.045, -18.45], [-8.256, -6.097, -18.458], [-4.309, -6.916, -18.446], [-4.304, -2.933, -18.445], [-8.267, 1.812, -18.418], [-8.224, -2.12, -18.426], [-4.96, -4.917, -17.424], [-4.947, 3.058, -17.414], [-4.947, -0.938, -17.378], [-1.006, -1.72, -17.372], [-8.84, -4.101, -17.366], [-4.921, -8.879, -17.351], [-8.837, -0.167, -17.257], [-3.08, -5.786, -17.103], [-3.083, -1.823, -17.114], [-3.114, 2.156, -17.098], [-7.062, 2.925, -17.09], [-10.956, -4.194, -17.088], [-7.031, -4.984, -17.085], [-7.019, -0.995, -17.028], [-10.346, -2.169, -16.807], [-6.464, -6.931, -16.829], [-6.486, 1.003, -16.802], [-2.541, 0.213, -16.81], [-6.415, -2.95, -16.8], [-10.488, -6.141, -16.792], [-2.497, -3.779, -16.768], [-3.935, -4.846, -15.766], [-3.884, -0.872, -15.71], [-7.874, -7.986, -15.688], [-8.345, -5.987, -15.645], [-7.905, 3.904, -15.616], [-3.887, -8.816, -15.599], [-7.8, -4.039, -15.546], [-4.359, -6.866, -15.478], [-4.387, 1.156, -15.486], [-8.25, -2.053, -15.459], [-0.513, 0.376, -15.386], [-4.334, -2.878, -15.374], [-8.253, 1.954, -15.268], [-6.0, 3.067, -15.284], [-6.033, -8.798, -15.242], [-2.096, -1.761, -15.22], [-9.903, -4.148, -15.221], [-5.926, -4.89, -15.171], [-5.894, -0.879, -15.141], [-2.161, -5.691, -15.075], [-10.322, -2.217, -14.379], [-6.397, -2.908, -14.32], [-2.349, -3.66, -14.09], [-6.158, 1.289, -14.072], [-6.734, -6.824, -14.096], [-10.533, -6.09, -14.025], [-7.972, -0.214, -13.904], [-3.508, -0.248, -13.678], [-1.654, 1.088, -13.535], [-4.183, -5.423, -13.552], [-5.86, 2.472, -11.88], [-1.933, -2.785, -11.846], [-7.683, 4.109, -11.911], [-6.062, -2.692, -11.866], [-9.947, -2.554, -11.846], [-7.76, -7.211, -11.884], [-5.78, -8.607, -11.625], [-7.961, -1.203, -11.692], [-3.98, -1.436, -11.675], [-4.083, -6.822, -11.568], [-9.812, -4.167, -10.006], [-5.97, -4.112, -9.903], [-7.846, -5.569, -9.998], [-1.961, -4.086, -9.811], [-5.855, 1.35, -9.779], [-7.76, 5.508, -9.895], [-1.885, 1.245, -9.686], [-3.914, 0.012, -9.741], [-7.881, 0.139, -9.71], [-3.968, -5.359, -9.696], [-9.828, -2.853, -7.952], [-5.943, -2.826, -7.88], [-5.859, 2.728, -7.852], [-5.88, -8.395, -7.839], [-1.946, -2.788, -7.837], [-7.845, -6.939, -7.935], [-7.812, 4.162, -7.862], [-3.923, -6.939, -7.843], [-7.891, -1.385, -7.835], [-3.949, -1.425, -7.805], [-7.861, -5.528, -5.93], [-5.889, 1.387, -5.887], [-7.864, 0.054, -5.88], [-9.82, -4.163, -5.932], [-3.922, -5.508, -5.883], [-1.962, 1.387, -5.878], [-3.933, 0.05, -5.88], [-5.902, -4.178, -5.908], [-3.915, -11.072, -5.906], [-1.958, -4.163, -5.89], [-7.861, -6.951, -3.931], [-5.896, 2.732, -3.931], [-7.861, -1.39, -3.931], [-9.826, -2.83, -3.931], [-3.93, -6.951, -3.931], [-5.896, -8.391, -3.931], [-3.93, -1.39, -3.931], [-5.896, -2.83, -3.931], [-7.861, 4.171, -3.931], [-1.965, -2.83, -3.931], [-7.861, -5.512, -1.965], [-5.896, 1.39, -1.965], [-7.861, 0.049, -1.965], [-9.826, -4.171, -1.965], [-3.93, -5.512, -1.965], [-1.965, 1.39, -1.965], [-3.93, 0.049, -1.965], [-5.896, -4.171, -1.965], [-3.93, -11.073, -1.965], [-1.965, -4.171, -1.965], [-7.861, -6.951, 0.0], [-5.896, 2.732, 0.0], [-7.861, -1.39, 0.0], [-9.826, -2.83, 0.0], [-3.93, -6.951, 0.0], [-5.896, -8.391, 0.0], [-3.93, -1.39, 0.0], [-5.896, -2.83, 0.0], [-7.861, 4.171, 0.0], [-1.965, -2.83, 0.0], [-7.861, -5.512, 1.965], [-5.896, 1.39, 1.965], [-7.861, 0.049, 1.965], [-9.826, -4.171, 1.965], [-3.93, -5.512, 1.965], [-1.965, 1.39, 1.965], [-3.93, 0.049, 1.965], [-5.896, -4.171, 1.965], [-3.93, -11.073, 1.965], [-1.965, -4.171, 1.965], [-7.861, -6.951, 3.931], [-5.896, 2.732, 3.931], [-7.861, -1.39, 3.931], [-9.826, -2.83, 3.931], [-3.93, -6.951, 3.931], [-5.896, -8.391, 3.931], [-3.93, -1.39, 3.931], [-5.896, -2.83, 3.931], [-7.861, 4.171, 3.931], [-1.965, -2.83, 3.931], [-7.871, -5.496, 5.887], [-5.908, 1.403, 5.902], [-7.856, 0.038, 5.896], [-9.85, -4.186, 5.886], [-3.912, -5.512, 5.888], [-1.991, 1.386, 5.875], [-3.952, 0.038, 5.897], [-5.882, -4.197, 5.892], [-3.964, -11.087, 5.919], [-1.96, -4.164, 5.931], [-7.82, -1.514, 7.786], [-3.91, -6.97, 7.833], [-3.977, -1.425, 7.865], [-7.887, -6.896, 7.864], [-7.919, 4.186, 7.937], [-5.934, -8.301, 7.755], [-5.922, 2.778, 7.853], [-9.838, -2.862, 7.856], [-1.991, -2.849, 7.945], [-5.865, -2.936, 7.907], [-7.688, -0.001, 9.625], [-4.115, 0.186, 9.67], [-2.138, 1.468, 9.657], [-3.948, -5.651, 9.858], [-0.156, 0.15, 9.85], [-7.867, -5.531, 9.896], [-9.879, -4.219, 9.794], [-1.839, -4.36, 9.878], [-5.991, 1.607, 9.878], [-5.813, -4.206, 9.95], [-3.365, -1.328, 11.592], [-7.998, -1.359, 11.708], [-6.274, -8.776, 11.811], [-4.458, -7.03, 11.889], [-6.163, 2.668, 11.882], [-2.302, -5.648, 11.916], [-9.38, -3.337, 11.918], [-8.676, 1.846, 11.952], [-8.571, -6.647, 12.027], [-5.063, -3.556, 12.222], [-0.685, -0.411, 12.248], [-4.99, 0.514, 12.432], [-6.595, -6.723, 13.281], [-2.682, 0.366, 13.295], [-2.853, -3.503, 13.385], [-10.511, -5.991, 13.381], [-6.918, -2.721, 13.414], [-2.856, -7.592, 13.417], [-6.943, 1.148, 13.54], [-4.241, 2.457, 13.584], [-4.413, -5.498, 13.639], [-8.332, -4.838, 13.612], [-8.297, 3.281, 13.676], [-4.364, -9.608, 13.688], [-4.448, -1.587, 13.681], [-6.318, -4.698, 13.808], [-10.192, -3.989, 13.869], [-2.372, -5.438, 13.89], [-8.445, -0.778, 13.904], [-6.368, -0.777, 13.903], [-6.23, 3.1, 13.895], [-2.355, -1.599, 13.97], [-6.192, -8.746, 13.981], [-5.033, -3.595, 15.013], [-5.012, 0.389, 15.035], [-4.954, -7.588, 15.02], [-8.94, -2.885, 15.025], [-8.951, 1.253, 15.08], [-8.885, -6.84, 15.052], [-1.054, -0.448, 15.093], [-7.143, -3.784, 15.261], [-3.177, -8.558, 15.282], [-7.072, -7.743, 15.262], [-3.228, -4.538, 15.295], [-7.071, 4.168, 15.284], [-3.214, -0.597, 15.298], [-7.163, 0.214, 15.361], [-6.61, -5.738, 15.533], [-2.698, -6.503, 15.571], [-10.548, -4.968, 15.596], [-2.711, 1.375, 15.588], [-6.642, -1.762, 15.624], [-2.739, -2.558, 15.65], [-6.636, 2.238, 15.666], [-4.549, -9.513, 16.667], [-8.505, -0.768, 16.667], [-8.466, -4.763, 16.667], [-4.56, -5.542, 16.656], [-4.584, -1.557, 16.685], [-4.528, 2.406, 16.679], [-8.5, 3.218, 16.702], [-7.972, 5.207, 16.985], [-7.951, -6.719, 16.948], [-4.033, -7.509, 16.943], [-7.995, 1.243, 16.984], [-4.06, 0.436, 16.97], [-7.979, -2.751, 16.943], [-4.069, -3.535, 16.96], [-6.12, 4.301, 17.189], [-6.118, -7.616, 17.161], [-10.056, -2.849, 17.166], [-6.14, 0.331, 17.195], [-2.218, -0.458, 17.2], [-6.135, -3.648, 17.174], [-2.223, -4.434, 17.198], [-10.644, -4.822, 18.3], [-6.716, -5.627, 18.294], [-2.794, -6.42, 18.299], [-6.724, 2.331, 18.315], [-2.787, 1.541, 18.308], [-6.731, -1.653, 18.305], [-2.799, -2.436, 18.314], [-0.954, 0.647, 18.558], [-8.812, -5.718, 18.554], [-4.885, -6.513, 18.547], [-8.824, 2.232, 18.565], [-4.886, 1.438, 18.557], [-8.822, -1.749, 18.556], [-4.896, -2.541, 18.56], [-8.301, 4.247, 18.84], [-8.295, -7.677, 18.826], [-4.36, -8.47, 18.817], [-8.308, 0.263, 18.822], [-4.374, -0.524, 18.83], [-8.298, -3.707, 18.814], [-4.372, -4.504, 18.815], [-6.225, 4.411, 19.922], [-6.222, -7.507, 19.916], [-10.155, -2.74, 19.919], [-6.235, 0.437, 19.923], [-2.304, -0.354, 19.924], [-6.233, -3.538, 19.921], [-2.305, -4.331, 19.926], [-1.787, -2.318, 20.197], [-5.714, 2.446, 20.188], [-5.703, -9.465, 20.184], [-9.645, -0.73, 20.192], [-5.717, -1.526, 20.186], [-9.636, -4.7, 20.184], [-5.707, -5.498, 20.18], [-7.811, 2.346, 20.444], [-3.876, 1.552, 20.437], [-3.87, -10.357, 20.435], [-7.81, -1.619, 20.44], [-3.882, -2.42, 20.441], [-7.801, -5.594, 20.429], [-3.873, -6.392, 20.436], [-8.395, 4.348, 21.545], [-8.392, -7.572, 21.542], [-4.451, -8.365, 21.556], [-8.404, 0.37, 21.564], [-4.472, -0.423, 21.543], [-8.398, -3.599, 21.546], [-4.467, -4.401, 21.544], [-2.632, -1.316, 21.798], [-6.566, 3.452, 21.804], [-6.552, -8.472, 21.789], [-2.634, -5.294, 21.811], [-6.571, -0.524, 21.801], [-10.482, -3.699, 21.805], [-6.562, -4.5, 21.795], [-2.119, -3.288, 22.072], [-6.052, 1.486, 22.061], [-2.102, 0.698, 22.06], [-9.972, -1.692, 22.07], [-6.052, -2.488, 22.065], [-9.976, -5.66, 22.062], [-6.038, -6.461, 22.061], [-7.916, 2.458, 23.163], [-3.973, 1.649, 23.158], [-3.962, -10.245, 23.177], [-7.908, -1.523, 23.188], [-3.982, -2.312, 23.156], [-7.91, -5.485, 23.164], [-3.972, -6.284, 23.182], [-3.455, -4.284, 23.428], [-7.41, 0.479, 23.444], [-3.457, -0.311, 23.412], [-3.427, -8.229, 23.461], [-7.379, -3.496, 23.405], [-7.392, 4.469, 23.427], [-7.395, -7.472, 23.398]]}}], "notes_on_the_results": {"notes": ["the search could add or remove atoms at the chemical potentials given, as if from a reservoir, and the interface energy includes what that gained; had the two crystals been their only source, with pure elements left over or the alloy's proportions shifted, the same cells would give 1.38 J/m², or less if those elements reacted in turn"]}, "run_times": ["structure search with the learned potential PET-MAD, 3 runs (186 to 330 atoms): 880 to 1,598 s each on 16 vCPUs (AMD EPYC, Intel Xeon).", "r²SCAN relaxation in our DFT code, 2 runs (258 to 330 atoms): 348 to 829 s each on 60 vCPUs (AMD EPYC).", "r²SCAN single point in our DFT code (258 atoms): 1,517 s on 60 vCPUs (Intel Xeon).", "r²SCAN relaxation in our DFT code (186 atoms): 231 s on 16 vCPUs (AMD EPYC).", "r²SCAN single point in our DFT code, 2 runs (186 to 330 atoms): 292 to 416 s each on 60 vCPUs (AMD EPYC, Intel Xeon)."]}